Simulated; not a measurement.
{"formula": "Rb3SrCa2Cl9", "space_group": "P-3m1", "property": "Bader charges", "method": {"name": "r²SCAN+rVV10, with Bader's analysis of the density", "program": "our DFT code", "known_error": "In our tests on over 100 crystals, our DFT code's and VASP's mean charges of an element differed by 0.01 e in the median, and by about 0.3 e at most, in perchlorates, where our DFT code's match a calculation with all the electrons."}, "notes": ["A Bader charge is not an oxidation state: in a salt it's usually smaller, and in an alloy it also counts how the atoms share the space.", "Our own script averages the atoms' charges, and gives any maximum of the density on a bond between two like atoms of a non-metal or metalloid to those atoms.", "The remaining notes are on the crystal's structure and ground state.", "The gap of a halide in r²SCAN+rVV10 is typically 25 to 35% too narrow, by our tests."], "values": {"mean_charges_e": {"Rb": 0.91, "Sr": 1.6, "Ca": 1.58, "Cl": -0.83}, "mean_basin_volumes_Å3": {"Rb": 32.8, "Sr": 17.5, "Ca": 12.4, "Cl": 37.0}}, "structure": {"cell": {"a": 7.641, "c": 9.459}, "sites": [["Rb", "1a", 0, 0, 0], ["Rb", "2d", "1/3", "2/3", 0.3151], ["Sr", "1b", 0, 0, 0.5], ["Ca", "2d", "1/3", "2/3", 0.8388], ["Cl", "3e", 0.5, 0, 0], ["Cl", "6i", 0.1692, 0.8308, 0.6769]], "relaxed_in": "r²SCAN+rVV10", "starting_structure": "a calculated one from the Alexandria database"}, "ground_state": {"method": "r²SCAN+rVV10", "program": "our DFT code", "energy_above_hull_meV_per_atom": 48, "magnetic_order": "none"}, "run_times": {"this_property": ["Our DFT code, r²SCAN+rVV10 single point with Bader charges (15 atoms, 100 k-points): 30 s on 4 vCPUs (Intel Xeon)."]}}